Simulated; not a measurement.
{"formula": "Sb3Te", "space_group": "Cmcm", "property": "relaxed structure and formation energy", "method": {"name": "r²SCAN+rVV10", "program": "dft", "known_error": "On compounds with a large volume per atom in our tests, it missed measured formation enthalpies by 0.06 eV per atom and volumes by 1.7% on average. Its competing phases and elements may have used one too. Put on one zero, their energies agreed within 0.13 meV per atom in nine of ten, but about one magnetic run in fifty ended in another state."}, "notes": ["A learned potential took the relaxation's first steps, and DFT finished it. No distortion of lower symmetry was looked for, except any that an order of spins or orbitals brings, so the crystal may be unstable against one.", "The values with spin–orbit coupling rest on a further run, with no atom moved. All the others leave it out.", "The hull is built from a list of measured and predicted phases of these elements, in the same method. Most of those were relaxed by a learned potential and then loosely by DFT, which in a few left the potential's cell as it was.", "The states at the Fermi level are averaged over about 0.1 eV.", "A label such as Sb1 counts that element's sites, in the structure's order.", "The formation energy is relative to rhombohedral Sb and trigonal Te.", "Our list of phases has no other structure of this formula, so none was compared."], "values": {"formation_energy_eV_per_atom": 0.039, "energy_above_hull_meV_per_atom": 93, "cohesive_energy_eV_per_atom": 2.68, "band_gap_eV": 0.0, "states_at_fermi_level_per_eV_per_atom": 0.48, "unenhanced_sommerfeld_coefficient_mJ_per_K2_per_mol_of_atoms": 1.12, "density_g_per_cm3": 6.68, "volume_Å3_per_atom": 30.62, "magnetic_order": "none", "formation_energy_with_spin_orbit_eV_per_atom": 0.036, "band_gap_with_spin_orbit_eV": 0.0, "states_at_fermi_level_with_spin_orbit_per_eV_per_atom": 0.49, "dimensions_of_bonding": 3, "is_polar": false, "nearest_neighbours_Å": {"Sb–Sb": 2.92, "Te–Te": 3.07}, "neighbours": {"Sb1": "6 Sb (2 at 2.92, 2 at 3.08 and 2 at 3.41 Å) [octahedron, uneven bonds, angles 86 to 94°]", "Sb2": "4 Sb (1 at 2.92, 2 at 3.08 and 1 at 3.41 Å) and 2 Te at 3.15 and 3.18 Å", "Te": "2 Te at 3.07 Å and 4 Sb (2 at 3.15 and 2 at 3.18 Å)"}, "lowest_mixture_of_other_formulas": [{"formula": "Sb", "share_of_atoms": 0.528}, {"formula": "Sb8Te9", "space_group": "R-3m", "share_of_atoms": 0.472, "formation_energy_eV_per_atom": -0.115}], "energy_above_that_mixture_meV_per_atom": 93}, "structure": {"cell": {"a": 8.911, "b": 8.964, "c": 6.134}, "sites": [["Sb", "4c", 0, 0.0183, 0.25], ["Sb", "8g", 0.2395, 0.24, 0.25], ["Te", "4c", 0, 0.4983, 0.25]], "relaxed_in": "r²SCAN+rVV10", "before_relaxation": {"source": "a calculated one from the Alexandria database", "space_group": "Cmcm", "cell": {"a": 8.944, "b": 9.072, "c": 6.214}, "sites": [["Sb", "4c", 0, 0.0232, 0.25], ["Sb", "8g", 0.2412, 0.2442, 0.25], ["Te", "4c", 0, 0.4999, 0.25]]}}, "notes_on_the_results": {"notes": ["No moments survive from a start with parallel spins."]}, "run_times": {"relaxation_and_ground_state": ["The learned potential PET-MAD, first guess at the structure, which DFT may not use (8 atoms): 10 s on 4 vCPUs (AMD EPYC).", "r²SCAN+rVV10 single point, 3 runs (8 atoms): from 11 s (128 k-points, light settings) to 35 s (36 k-points, spin-polarised) on 4 vCPUs, summing to 61 s.", "r²SCAN+rVV10 relaxation, 3 runs (8 atoms): from 23 s (144 k-points, 8 steps) to 92 s (360 k-points, 9 steps) on 4 vCPUs, summing to 2.4 min.", "r²SCAN+rVV10 single point with band energies (8 atoms, 200 k-points, bands at 154 k-points): 13 s on 16 vCPUs (Intel Xeon).", "r²SCAN+rVV10 single point with density of states (8 atoms, 108 k-points, 864-point k-mesh for the density of states): 15 s on 4 vCPUs (Intel Xeon 6975P-C).", "r²SCAN+rVV10+SOC single point with density of states (8 atoms, 108 k-points, 864-point k-mesh for the density of states): 4 s on one H100 GPU.", "Together these used 19 vCPU-minutes and 4 s of an H100."]}}